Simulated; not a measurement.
{"formula": "Hf2MnZn", "space_group": "P4/mmm", "property": "electric field gradients and quadrupole couplings", "method": {"name": "r²SCAN", "program": "dft", "known_error": "In our tests on 74 crystals, 83 quadrupole couplings of various elements lay typically 10% from the measured ones, and within 25% four times in five, though small ones can be far off."}, "notes": ["The gradients are for atoms at rest. Vzz is the tensor's principal value of largest size. A coupling is the size of eQVzz/h, for the isotope's tabulated quadrupole moment Q (Stone, IAEA, INDC(NDS)-0833, 2021).", "Spin–orbit coupling is left out, which can move the gradients at and beside Hf. In our tests it moved some heavy elements' by next to nothing, and Bi's in Bi₂Se₃ by over half."], "caution": "Some of these results are doubtful; see the notes after them.", "structure": {"cell": {"a": 3.211, "c": 6.497}, "sites": [["Hf", "2g", 0, 0, 0.2318], ["Mn", "1c", 0.5, 0.5, 0], ["Zn", "1d", 0.5, 0.5, 0.5]], "relaxed_in": "r²SCAN", "starting_structure": "a calculated one from the Open Quantum Materials Database"}, "values": {"sites": {"Hf": {"Vzz_1e21_V_per_m2": 4.12, "asymmetry": 0.0, "isotope": "177Hf", "quadrupole_coupling_size_MHz": 336, "highest_NQR_line_MHz": 72.0}, "Mn": {"Vzz_1e21_V_per_m2": 2.37, "asymmetry": 0.0, "Vzz_axis": "along c", "isotope": "55Mn", "quadrupole_coupling_size_MHz": 18.9, "highest_NQR_line_MHz": 5.68}, "Zn": {"Vzz_1e21_V_per_m2": -0.19, "asymmetry": 0.0, "isotope": "67Zn", "quadrupole_coupling_size_MHz": 0.574, "highest_NQR_line_MHz": 0.172}}}, "ground_state": {"method": "r²SCAN", "program": "dft", "energy_above_hull_meV_per_atom": 50, "magnetic_order": "none"}, "notes_on_the_results": {"notes": ["By Löwdin's projections, Mn's d orbitals hold 6.01 electrons, and dxy + dx²−y² − (dxz + dyz)/2 − dz² is +0.01, with z along the axis of Vzz. These counts move charge from anions to cations, so they compare only between sites with like neighbours, and to about 0.03 electron. A positive imbalance makes Vzz more positive, but uneven p orbitals, which aren't counted, often outweigh it.", "At Hf and Zn, a coarser mesh of k-points may change the gradient by up to a quarter, or by 0.04 × 10²¹ V/m² where it is small.", "The remaining notes are on the crystal's structure and ground state.", "Learned potentials relaxed some other structures of this formula and put them higher, and DFT didn't calculate them, so one may still be lower."]}, "run_times": {"this_property": ["r²SCAN single point with electric field gradients (4 atoms, 15,000 k-points): 22 s on 16 vCPUs (AMD EPYC).", "r²SCAN single point with electric field gradients (4 atoms, 5,776 k-points): 30 s on 4 vCPUs (AMD EPYC).", "r²SCAN single point (4 atoms, 3,150 k-points): 29 s on 4 vCPUs (AMD EPYC).", "Together these used 9.8 vCPU-minutes."]}}